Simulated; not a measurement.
{"formula": "TlBa5I4", "space_group": "I4/m", "property": "relaxed structure and formation energy", "method": {"name": "r²SCAN+rVV10", "program": "dft"}, "notes": ["A learned potential took the relaxation's first steps, and DFT finished it. No distortion of lower symmetry was looked for, except any that an order of spins or orbitals brings, so the crystal may be unstable against one.", "The values with spin–orbit coupling rest on a further run, with no atom moved. All the others leave it out.", "The hull is built from a list of measured and predicted phases of these elements, in the same method. Most of those were relaxed by a learned potential and then loosely by DFT, which in a few left the potential's cell as it was.", "Without spin–orbit coupling, which lowers free atoms of Tl, Pb, Bi and Po, the cohesive energy is too high.", "The states at the Fermi level are averaged over about 0.1 eV.", "A label such as Ba1 counts that element's sites, in the structure's order.", "Our list of phases has no other structure of this formula, so none was compared."], "structure": {"cell": {"a": 11.158, "c": 6.999}, "sites": [["Tl", "2a", 0, 0, 0], ["Ba", "2b", 0, 0, 0.5], ["Ba", "8h", 0.0997, 0.2846, 0], ["I", "8h", 0.1921, 0.593, 0]], "relaxed_in": "r²SCAN+rVV10", "before_relaxation": {"source": "a calculated one from the Alexandria database", "space_group": "I4/m", "cell": {"a": 11.367, "c": 7.104}, "sites": [["Tl", "2a", 0, 0, 0], ["Ba", "2b", 0, 0, 0.5], ["Ba", "8h", 0.0984, 0.2829, 0], ["I", "8h", 0.1916, 0.593, 0]]}}, "values": {"formation_energy_eV_per_atom": -1.427, "energy_above_hull_meV_per_atom": 0, "cohesive_energy_eV_per_atom": 3.36, "band_gap_eV": 0.0, "states_at_fermi_level_per_eV_per_atom": 0.33, "unenhanced_sommerfeld_coefficient_mJ_per_K2_per_mol_of_atoms": 0.77, "density_g_per_cm3": 5.33, "volume_Å3_per_atom": 43.57, "magnetic_order": "none", "formation_energy_with_spin_orbit_eV_per_atom": -1.431, "band_gap_with_spin_orbit_eV": 0.0, "states_at_fermi_level_with_spin_orbit_per_eV_per_atom": 0.35, "dimensions_of_bonding": 3, "is_polar": false, "nearest_neighbours_Å": {"Tl–Ba": 3.36, "Ba–I": 3.51}, "neighbours": {"Tl": "6 Ba (4 at 3.36 and 2 at 3.50 Å) [octahedron]", "Ba1": "2 Tl at 3.50 Å and 4 I at 3.59 Å", "Ba2": "1 Tl at 3.36 Å and 5 I at 3.51 to 3.59 Å", "I": "6 Ba at 3.51 to 3.59 Å"}, "lowest_mixture_of_other_formulas": [{"formula": "TlBa6I5", "space_group": "C2/m", "share_of_atoms": 0.8, "formation_energy_eV_per_atom": -1.454, "structure_is_from": "Alexandria"}, {"formula": "Ba5Tl2I2", "space_group": "Cmce", "share_of_atoms": 0.15, "formation_energy_eV_per_atom": -1.006, "structure_is_from": "OQMD"}, {"formula": "BaI2", "space_group": "Pnma", "share_of_atoms": 0.05, "formation_energy_eV_per_atom": -2.096, "structure_is_from": "the Materials Project"}], "energy_above_that_mixture_meV_per_atom": -8}, "notes_on_the_results": {"notes": ["Through its 4 I, Ba1 shares edges with 4 Ba, and corners with 12 Ba (Ba–I–Ba 86 to 174°). Through its 5 I, Ba2 shares edges with 8 Ba, and corners with 9 Ba (Ba–I–Ba 84 to 180°). That count leaves out Tl.", "The formation energy is relative to hcp Tl, bcc Ba and solid I₂.", "The relaxed crystal is itself among the listed phases, one from Alexandria.", "No moments survive from a start with parallel spins."], "on_the_method": {"known_error": "On compounds with a large volume per atom in our tests, it missed measured formation enthalpies by 0.06 eV per atom and volumes by 1.7% on average. Its competing phases and elements may have used any of our builds. Put on one zero, their energies agreed within 0.13 meV per atom in nine of ten, but about one magnetic run in fifty ended in another state."}}, "run_times": {"relaxation_and_ground_state": ["The learned potential PET-MAD, first guess at the structure, which DFT may not use (10 atoms): 13 s on 4 vCPUs (Intel Xeon).", "r²SCAN+rVV10 single point, 2 runs (10 atoms): 11 s (96 k-points, light settings) and 25 s (24 k-points, spin-polarised) on 4 vCPUs (Intel Xeon).", "r²SCAN+rVV10 single point (10 atoms, 96 k-points, spin-polarised, light settings): 13 s on 16 vCPUs (Intel Xeon).", "r²SCAN+rVV10 relaxation, 2 runs (10 atoms): 7 s (96 k-points, 6 steps) and 18 s (256 k-points, 2 steps) on 16 vCPUs.", "r²SCAN+rVV10 single point with band energies (10 atoms, 108 k-points, bands at 91 k-points): 9 s on 16 vCPUs (AMD EPYC).", "r²SCAN+rVV10 single point with density of states (10 atoms, 45 k-points, 360-point k-mesh for the density of states): 5 s on 16 vCPUs (AMD EPYC).", "r²SCAN+rVV10+SOC single point with density of states (10 atoms, 45 k-points, 360-point k-mesh for the density of states): 44 s on 16 vCPUs (Intel Xeon).", "Together these used 29 vCPU-minutes."]}}